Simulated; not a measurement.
{"formula": "AuTeI", "space_group": "P2_1/c", "property": "the gap and the moments in a hybrid functional", "method": {"name": "a hybrid functional, starting from the crystal as relaxed in r²SCAN+rVV10", "program": "dft", "settings": {"hybrid": "B3LYP"}, "run_in": "B3LYP", "as_run": ["The DFT code calculated the crystal as relaxed in r²SCAN+rVV10, with no atom moved, in B3LYP, which has 20% exact exchange at every range, with parameters fitted to molecules."], "in_general": "Bands and any moments are made self-consistent in the hybrid from the ground state's magnetic order, with atoms held and without spin–orbit coupling. The less a crystal screens, the more exact exchange it needs. In our tests against 125 nonmagnetic solids' measured gaps, HSE06 was mostly nearer where PBE0 gave under 5 eV, which averaged 0.5 too wide. PBE0 was nearer above. Beyond 6.5 eV both fell short. The DFT code gives the levels and the moments, and our own scripts find the band edges among them.", "caveats": ["Spin–orbit coupling, which is left out, may narrow this gap. In our tests on 207 iodides, pooled over methods from PBE and r²SCAN to hybrids and G₀W₀, it took 0.2 eV off the gap in the median, and up to 0.5."]}, "notes": ["The DFT code calculated the crystal as relaxed in r²SCAN+rVV10, with no atom moved, in B3LYP, which has 20% exact exchange at every range, with parameters fitted to molecules."], "values": {"band_gap_by_B3LYP_in_eV": 1.79}, "structure": {"cell": {"a": 7.282, "b": 7.672, "c": 7.309, "beta": 105.5}, "sites": [["Au", "4e", 0.0312, 0.1372, 0.2663], ["Te", "4e", 0.1764, 0.634, 0.9862], ["I", "4e", 0.3214, 0.0899, 0.1063]], "relaxed_in": "r²SCAN+rVV10", "starting_structure": "a measured one from the Crystallography Open Database"}, "notes_on_the_results": {"notes": ["Band gap (B3LYP): 1.79 eV, indirect, from a point near k = (0.17, 0, 0.17) to a point near k = (0, 0.4, 0). The least direct gap is 1.84 eV, at a point near k = (0.03, 0.39, 0.08). Spin–orbit coupling, which is left out, may narrow this gap. In our tests on 207 iodides, pooled over methods from PBE and r²SCAN to hybrids and G₀W₀, it took 0.2 eV off the gap in the median, and up to 0.5. r²SCAN+rVV10's own gap is 1.05 eV, and its least direct gap is 1.12 eV. Here k is in the reciprocal axes of the conventional cell."]}, "run_times": {"this_calculation": ["B3LYP single point with band energies (12 atoms, 40 k-points, bands at 10 k-points): 97 s on 32 vCPUs (Intel Xeon)."]}}